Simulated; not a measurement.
{"formula": "Zn3CrN4", "space_group": "Pmn2_1", "property": "second-order optical susceptibility", "method": {"name": "r²SCAN perturbation theory to third order, for the electrons at low frequency with the ions held", "program": "The DFT code, with our own scripts for the figures over directions", "known_error": "In our tests on CdTe, ZnGeP₂, GaAs and ZnO, whose gaps in r²SCAN are under 1.5 eV, the largest entries were 1.2, 1.2, 1.35 and 3.2 times those measured with infrared light (ZnO's by Zu et al., arXiv:2304.14532), and a smaller entry was far rougher."}, "notes": ["The response has local fields but no excitons, and keeps r²SCAN's own gap, which is about 1.4 eV on its k-mesh, though a mesh can miss the band edges.", "d is half of χ⁽²⁾, in Voigt's notation with x, y and z along a, b and c. Symmetry, and Kleinman's at low frequency, gives the entries that aren't listed, and all change sign in the inverted crystal.", "A powder's d is Kurtz and Perry's root mean square over orientations, which ignores phase matching. The largest d is a size, without its sign.", "The remaining notes are on the crystal's structure and ground state.", "The gap in r²SCAN is typically 20 to 30% too narrow, by our tests."], "values": {"powder_d_pm_per_V": 26.2, "largest_d_with_pump_and_harmonic_polarised_alike_pm_per_V": 45.0, "light_polarised_for_that_d": "along c", "d_pm_per_V": {"d33": -45.0, "d32": 30.6, "d31": 17.6}, "refractive_indices_for_light_polarised": {"along a": 2.958, "along b": 2.895, "along c": 3.019}, "miller_ratio_pm_per_V": 0.056}, "structure": {"cell": {"a": 6.318, "b": 5.481, "c": 5.21}, "sites": [["Zn", "2a", 0, 0.1594, 0], ["Zn", "4b", 0.248, 0.3296, 0.4973], ["Cr", "2a", 0, 0.8273, 0.5013], ["N", "2a", 0, 0.1265, 0.6131], ["N", "2a", 0, 0.8252, 0.1707], ["N", "4b", 0.2284, 0.6779, 0.6124]], "relaxed_in": "r²SCAN", "starting_structure": "a calculated one from the Alexandria database"}, "ground_state": {"method": "r²SCAN", "program": "dft", "energy_above_hull_meV_per_atom": 0, "magnetic_order": "none"}, "notes_on_the_results": {"notes": ["Miller's ratio is the powder's d over the cube of the mean linear susceptibility. The run bounds its own numerical error at 0.01 pm/V in an entry of d."]}, "run_times": {"this_property": ["r²SCAN DFPT Raman tensors and χ⁽²⁾ with their ground state (16 atoms, 100 k-points, 294-point k-mesh for the density and further k-points of its own for the field's response): 3.3 min on 16 vCPUs (Intel Xeon)."]}}